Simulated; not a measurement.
{"formula": "Cu2MnZr8(PO4)12", "space_group": "P-1", "property": "refractive index and optical absorption", "method": {"name": "r²SCAN+U by independent particles, moved to HSE06's gap, without excitons, local fields, phonons or spin–orbit coupling", "program": "dft", "known_error": "We have no test on magnets, and in our tests on 54 other crystals with direct gaps over 1.2 eV, it missed the refractive index measured below the gap by 3% on average."}, "notes": ["In a magnet one shift for all transitions is crude, and those within an ion's own shell, which colour many such crystals, are missing.", "The onsets share the error of HSE06's gap. In our tests on 44 magnetic insulators of 3d metals, HSE06 missed the measured gap, mostly an edge of absorption, by 0.7 eV on average, and was usually too wide.", "Coordinates of k are in the reciprocal axes of the conventional cell.", "The remaining notes are on the crystal's structure and ground state.", "r²SCAN binds monovalent Cu in oxides too weakly against divalent Cu and the metal, by about 0.1 eV for each Cu atom in our test against measurement. So it makes Cu₂O unstable against CuO and Cu, though the real one is stable.", "In our tests on oxides of divalent Mn or Ni, the gap in r²SCAN with a U was mostly too narrow, by up to 1.8 eV.", "r²SCAN+U can choose the wrong magnetic order, or give one to a crystal that really has none."], "caution": "Some of these results are doubtful; see the notes after them.", "structure": {"cell": {"a": 8.932, "b": 8.975, "c": 15.485, "alpha": 89.89, "beta": 106.75, "gamma": 120.16}, "sites": [["Cu", "2i", 0.44, 0.1653, 0.6652], ["Mn", "1a", 0, 0, 0], ["Zr", "2i", 0.1283, 0.8367, 0.4259], ["Zr", "2i", 0.1489, 0.3707, 0.93], ["Zr", "2i", 0.3618, 0.3968, 0.3176], ["Zr", "2i", 0.3616, 0.909, 0.8204], ["P", "2i", 0.0354, 0.5115, 0.267], ["P", "2i", 0.0338, 0.0234, 0.7751], ["P", "2i", 0.2436, 0.7763, 0.0178], ["P", "2i", 0.249, 0.2619, 0.516], ["P", "2i", 0.4515, 0.3569, 0.1226], ["P", "2i", 0.4605, 0.8716, 0.6212], ["O", "2i", -0.0064, 0.8738, 0.2995], ["O", "2i", 0.0006, 0.3954, 0.8136], ["O", "2i", 0.052, 0.1055, 0.8693], ["O", "2i", 0.0605, 0.6084, 0.3552], ["O", "2i", 0.0798, 0.7916, 0.0222], ["O", "2i", 0.0997, 0.2808, 0.5331], ["O", "2i", 0.1298, 0.1647, 0.2478], ["O", "2i", 0.129, 0.6749, 0.7527], ["O", "2i", 0.1852, 0.5831, 1.0002], ["O", "2i", 0.1898, 0.0709, 0.495], ["O", "2i", 0.2109, 0.5135, 0.275], ["O", "2i", 0.2118, 0.0275, 0.786], ["O", "2i", 0.2653, 0.273, 0.0426], ["O", "2i", 0.2847, 0.8006, 0.5403], ["O", "2i", 0.3011, 0.8654, 0.9396], ["O", "2i", 0.3077, 0.3582, 0.4397], ["O", "2i", 0.3722, 0.9856, 0.3984], ["O", "2i", 0.3936, 0.5025, 0.909], ["O", "2i", 0.3991, 0.8613, 0.1088], ["O", "2i", 0.4175, 0.3441, 0.6082], ["O", "2i", 0.4403, 0.4454, 0.2022], ["O", "2i", 0.4395, 0.9627, 0.7004], ["O", "2i", 0.4882, 0.2122, 0.1482], ["O", "2i", 0.4863, 0.7227, 0.6524]], "relaxed_in": "r²SCAN+U (U = 1.7 eV on Mn)", "starting_structure": "a calculated one from the Materials Project"}, "values": {"refractive_index_at_long_wavelengths": 1.68, "electronic_permittivity": 2.83, "refractive_index_at_589_nm": 1.7, "refractive_index_at_589_nm_by_polarisation": {"at 14° from a": 1.7, "at 44° from c": 1.7, "at 30° from b": 1.71}, "birefringence_at_long_wavelengths": 0.012, "birefringence_at_589_nm": 0.014, "abbe_number": 45, "onset_of_direct_absorption_at_1_per_μm_eV": 4.47, "onset_above_band_gap_eV": 0.62, "onset_of_direct_absorption_at_10_per_μm_eV": 6.74, "direct_absorption_at_589_nm_per_μm": 0, "efficiency_of_an_ideal_solar_cell_0.5_μm_thick_by_direct_absorption_percent": 0.0}, "ground_state": {"method": "r²SCAN+U", "program": "dft", "energy_above_hull_meV_per_atom": 12, "magnetic_order": "ferromagnetic", "kind_of_order_is_decided_in_this_method": false}, "notes_on_the_results": {"notes": ["Every transition is moved up by 1.37 eV, which makes the least direct gap 3.86 eV, as in HSE06. That is also its band gap, to within 0.02 eV. The calculated cell is nearly 2 copies of a smaller one, whose bands it folds together, so the least direct gap here may be an indirect gap of that smaller cell.", "The transition across r²SCAN+U's least direct gap, at the zone-boundary point k = (0, 0.5, 0) in this cell's folded zone, is forbidden or nearly so: its Kane energy 2|p|²/m is under 0.01 eV. No transition at that point up to 3.0 eV higher has a mean Kane energy of 1 eV.", "Direct absorption that is under 1 per μm, but can still matter in a thick piece, begins at the least direct gap of 3.86 eV.", "Some polarisation reaches 1 per μm at 4.18 eV, but from 4.25 to 4.44 eV none does, and only at 4.97 eV do they all. The first polarisation lies at 26° from c and the last at 33° from a, 87° apart. In between, the strongest absorption falls back to 0.50 per μm, at 4.42 eV.", "Up to 11 eV, the mean ε₂, smoothed by 0.1 eV, has peaks of 0.34 at 5.2 eV and 3.6 at 7.5 eV.", "A weaker band lies below the main absorption, and the onset at 1 per μm may be either's.", "The remaining notes are on the crystal's structure and ground state.", "The magnetic order is undecided, since the lowest states are too close to rank with confidence. The spins lie 8.9 Å or more apart and hardly couple, so they would be paramagnetic at all but the lowest temperatures."]}, "run_times": {"this_property": ["HSE06 single point with band energies (71 atoms, 4 k-points, bands at 4 k-points, spin-polarised): 2.7 min on 32 vCPUs (Intel Xeon).", "r²SCAN+U single point with independent-particle optics (71 atoms, 72 k-points, 510 bands, k·p interpolation between the k-points, spin-polarised): 14 min on 16 vCPUs (Intel Xeon).", "r²SCAN+U single point with independent-particle optics (71 atoms, 72 k-points, 1 k-point for the optics, 145 empty bands, spin-polarised): 26 min on 16 vCPUs (Intel Xeon).", "Together these used 12 vCPU-hours."]}}